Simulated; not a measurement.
{"formula": "BaNb4O6", "space_group": "P4/mmm", "property": "dilute substitutional solute", "of": {"solute": "Cu"}, "method": {"name": "r²SCAN supercell, relaxed in a fixed cell and corrected for its strain", "program": "dft", "known_error": "In pure non-magnetic metals, plain r²SCAN missed 22 measured heats of solution by 0.13 eV on average and up to 0.5, 32 changes of volume by 0.6 Å³ and up to 3.8, with transition metals' the worst, and 18 bindings with a vacancy by 0.07 eV and up to 0.2, and all three heats at saturation were 0.3 to 0.7 eV too high; no compound was checked."}, "notes": ["One atom of Cu took the place of one of Nb or O or Ba in a supercell of 66 atoms that repeats every 9.4 Å, and the atoms were relaxed in the fixed cell. Each of six unlike sites was calculated.", "An element's sites are numbered in the order in which the structure lists them."], "values": {"replaces": "Nb", "site": ["Nb", "2e", 0, 0.5, 0.5], "heat_of_solution_from_its_element_eV": 2.63, "chemical_potential_of_the_replaced_atom_for_that_heat_from_its_element_eV": -0.21, "heat_of_solution_at_saturation_eV": 2.63, "change_of_volume_Å3_per_solute_atom": -3.8}, "structure": {"cell": {"a": 4.193, "c": 8.215}, "sites": [["Ba", "1a", 0, 0, 0], ["Nb", "2e", 0, 0.5, 0.5], ["Nb", "2h", 0.5, 0.5, 0.2536], ["O", "1b", 0, 0, 0.5], ["O", "1c", 0.5, 0.5, 0], ["O", "4i", 0, 0.5, 0.243]], "relaxed_in": "r²SCAN", "starting_structure": "a calculated one from the Materials Project"}, "ground_state": {"method": "r²SCAN", "program": "dft", "energy_above_hull_meV_per_atom": 0, "magnetic_order": "none"}, "notes_on_the_results": {"notes": ["Its heat of solution on Nb1 is 2.63 eV, counted from fcc Cu (space group Fm-3m). That is for the growth of the host that favours the solute most, with a chemical potential, counted from the element at 0 K, of −0.21 eV for Nb, in equilibrium with solid Ba₃Nb₁₆O₂₃ from the Materials Project and solid Ba₄Nb₁₄O₂₃ from the Materials Project. The heat would be 2.81 eV on Nb2, 3.63 eV on O2, 3.82 eV on O1, 3.86 eV on Ba and 4.23 eV on O3, in the growth that favours each. So those differences needn't be site preferences. The Cu prefers the site of Nb1 to that of O2 by 1.21 eV where the host is grown poorest in Nb or Ba, and the site of Nb1 to that of O2 by 0.79 eV where it is poorest in O. None of the compounds of Cu that were calculated would form first in that growth, so the heat at saturation is the same. The higher the heat at saturation, the less dissolves.", "With the Cu on Nb1, relaxing moves the nearest atoms: 4 O by between 0.09 Å inwards and 0.10 Å outwards. The Cu stays on the site, and as nearest neighbours has 4 O at 2.02 to 2.20 Å. By the cell's stress and the host's bulk modulus, each atom of Cu would shrink the crystal by 3.8 Å³, or 29% of a mean atom's volume. The Cu has next to no moment.", "On Nb2 the Cu would change the volume by +1.3 Å³, and has 5 O at 2.26 to 2.46 Å. On O2 it would change the volume by +9.1 Å³, ends 0.82 Å off the site, and has 2 O at 2.36 Å, 2 Nb at 2.38 Å and 2 Ba at 2.75 Å. On O1 it would change the volume by +8.2 Å³, ends 1.21 Å off the site, and has 4 O at 2.29 Å and 4 Nb at 2.54 Å. On Ba it would change the volume by −2.2 Å³, ends 1.19 Å off the site, and has 4 O at 2.15 to 2.23 Å.", "No site between the atoms was calculated. Each cell was relaxed again after the Cu had been pushed 0.3 Å off its place, so that no symmetry could hold it. That lowered the cell's energy by 0.17 eV for the lone Cu on O2, 1.92 eV for the lone Cu on O1 and 0.57 eV for the lone Cu on Ba, and the results above are for those forms. A lower form may still have been missed. Zero-point motion and the entropy of vibrations are left out."]}, "run_times": {"this_property": ["Choice of a supercell: 3 s on 16 vCPUs (AMD EPYC).", "r²SCAN single point, 21 runs: from 27 s (11 atoms, 960 k-points) to 5.8 min (66 atoms, 160 k-points) on 16 vCPUs (AMD EPYC), summing to 38 min.", "r²SCAN relaxation in a fixed cell, 21 runs (66 atoms, 3×3×3 k-mesh): from 32 s (5 steps) to 2.1 min (9 steps) on 16 vCPUs, summing to 23 min.", "Together these used 16 vCPU-hours.", "Its runs, timed or not, include those on the perfect crystal, but not any shared ones behind its elements' energies and its competing phases."]}}